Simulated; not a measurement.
{"formula": "SbI3", "space_group": "R-3", "property": "point defect", "of": {"defect": "interstitial I"}, "method": {"name": "r²SCAN+rVV10 supercell at one k-point, searched from several starting structures in PBEsol, corrected for its size, and set against HSE06's band edges", "program": "VASP 6.6.1, with our DFT code for the band edges and the permittivity, and pydefect 0.10.1 for the correction"}, "notes": ["Charges from +5 to −1 were calculated, in a supercell of 48 atoms whose images lie 13.3 Å apart. There, at one mean-value k-point, away from Γ, VASP relaxed 29 defect structures with PBEsol, and then, with r²SCAN+rVV10, the best at each charge that the defect held. A relaxation stops, often at its first step in the second functional, once it is predicted to gain under 4 meV more in the first or 8 meV in the second, and that gain is counted. One that runs out of steps may have up to 50 meV left. The size correction (after Kumagai and Oba) uses a static permittivity of 7 to 22 by axis.", "The remaining notes are on the crystal's structure and ground state.", "The gap of a halide in r²SCAN+rVV10 is typically 25 to 35% too narrow, by our tests.", "With spin–orbit coupling a gap in r²SCAN+rVV10 is usually too narrow, so it needn't be nearer the real one than the gap without."], "caution": "Some of these results are doubtful; see the notes after them.", "structure": {"cell": {"a": 7.424, "c": 20.703}, "sites": [["Sb", "6c", 0, 0, 0.1683], ["I", "18f", 0.0058, 0.3366, 0.919]], "relaxed_in": "r²SCAN+rVV10", "starting_structure": "a measured one from the Crystallography Open Database"}, "values": {"host_band_gap_eV": 2.61, "stable_charges": [3, 1, -1], "further_charges_may_be_stable": true, "transition_levels": [{"charges": "+3/+1", "above_valence_band_eV": 0.01, "below_conduction_band_eV": 2.61}, {"charges": "+1/-1", "above_valence_band_eV": 1.09, "below_conduction_band_eV": 1.52}], "formation_energy_with_fermi_level_at_valence_band_top_eV": {"+4": 0.98, "+3": 0.86, "+2": 0.97, "+1": 0.87, "-1": 3.06}, "formation_energy_with_fermi_level_in_mid_gap_eV": 1.75, "growth_for_these_energies": {"chemical_potentials_from_elements_at_0_K_eV": {"I": -0.49}, "in_equilibrium_with": ["elemental Sb"]}, "unpaired_electrons": {"+3": 2, "+1": 0, "-1": 0}}, "ground_state": {"method": "r²SCAN+rVV10", "program": "our DFT code", "energy_above_hull_meV_per_atom": 0, "magnetic_order": "none"}, "notes_on_the_results": {"notes": ["Aligned by the mean electrostatic potential, HSE06's valence-band top lies 0.23 eV below r²SCAN+rVV10's, and its conduction-band bottom 0.14 eV above r²SCAN+rVV10's, whose gap is 2.25 eV with the supercell's settings. These values leave out spin–orbit coupling, which narrows the ground state's gap by 0.41 eV. Unless it is said below, a deep level stays put while those edges move, so its depth changes by that edge's shift.", "The level (+3/+1) takes more than one electron at once (negative U), and there the charge +2 lies 0.11 eV higher. The level (+1/−1) takes more than one electron at once, but there the charge 0 lies 0.04 eV higher with its hole self-trapped (and its self-interaction taken out), so near that a negative U isn't shown.", "At a charge of −1, it has 2 Sb at 3.01 to 3.05 Å and 3 I at 3.50 to 3.56 Å, and one I atom has moved 1.2 Å away from it. At a charge of +1, it has 2 I at 2.84 to 2.90 Å, and one I atom has moved 1.2 Å away from it. At a charge of +3, with two unpaired electrons and 66% of the atoms' spin on five I, it has 6 I at 2.94 to 3.56 Å.", "At a charge of +5 it or the atoms near it can rearrange, but the best such structure that was found misses being stable by 0.79 eV where it comes nearest: it has 4 I at 2.98 to 3.04 Å.", "By these energies the crystal can't form from I₂ at 1000 K and 1 bar (−1.06 eV for I), so the growth that needs the least of that gas is taken, whether or not it is the best. From its element at 0 K, whatever else that would form, it costs 0.49 eV less.", "The following capture's numbers are only for information, and aren't settled, since one of its two states is never stable. At a charge of 0 the defect can capture an electron from the conduction-band bottom, which frees 1.56 eV. The atoms then move, by 16.1 amu^½ Å in mass-weighted distance, and give 0.80 eV to phonons, so the emission peaks at 0.76 eV. Of that relaxation, 0.14 eV is the correction for the cell's size, mostly for the ions' polarisation beyond it. The motion and its forces are only those within the cell. By the forces that set off that motion, the phonons' mean energy is 12 meV, and so the Huang–Rhys factor is 68. That makes the band 0.23 eV wide at half its height in the cold, and 0.48 eV at 300 K. The two states' parabolas cross 0.18 eV up, which is the classical barrier to capture without light. Any error in HSE06's gap passes into these energies. This capture is at the level (0/−1), 1.05 eV above the valence-band top and 1.56 eV below the conduction-band bottom. That isn't among the levels above, since the state at a charge of 0 misses being stable by 0.04 eV where it comes nearest. In that state the hole traps itself. It is shared by two I, which close from 3.54 to 3.16 Å and hold 43% and 33% of its orbital. A bond breaks between one I and one Sb, which part from 3.05 to 4.17 Å.", "At a charge of +3 at least one starting structure didn't settle, or rearranged the whole cell, and is left out. That near the valence-band top, and at so high a charge, (+3/+1) may not lie in the gap at all, given the error of the correction for the cell's size.", "These numbers aren't settled, and are only for information. With the Fermi level at the valence-band top, the formation energy came out at 1.65 eV at a charge of +5.", "With the Fermi level at the valence-band top, the formation energy is 2.00 eV at a charge of 0. By these runs that charge is never stable.", "At a charge of +4, where it isn't stable, the last carriers may be the band's own, which only so small a cell holds near the defect. The size correction reaches 1.8 eV, so the energy at a charge of +4 is less sure. The level (+3/+1) lies inside r²SCAN's own valence band, and would leave the gap if it moved with that edge to HSE06's. Each charge's spin was chosen at a k-point that splits degenerate levels, and in PBEsol unless another came close there, so a higher one may be the true one. Only the nearest neighbours are listed, so longer bonds may be left out. HSE06 often makes so wide a gap too narrow, by a few tenths of an eV or, in the widest, by over 2 eV, so levels may lie further from one edge or both than is given, and one just inside the true gap may be missed. The edges' error also passes into the formation energies of charged states, and of those with a shallow or localised carrier."], "on_the_method": {"known_error": "This sort of defect wasn't checked systematically, but donors' levels deeper than 0.1 eV were 0.4 eV from measured ones on average, and anion vacancies' 0.6 eV; formation energies were 0.5 eV off for Schottky and Frenkel pairs, nearly all in halides, and a like calculation of neutral oxygen vacancies was 0.8 eV off."}}, "run_times": {"this_property": ["Our DFT code, r²SCAN single point, 2 runs (8 atoms): 9 s (3×3×3 k-mesh) and 13 s (5×5×5 k-mesh) on 4 vCPUs (AMD EPYC).", "Our DFT code, r²SCAN single point with band energies, 3 runs (8 atoms, 3×3×3 k-mesh): from 11 s (bands at 15 k-points) to 17 s (bands at 51 k-points) on 4 vCPUs (AMD EPYC), summing to 43 s.", "Our DFT code, HSE06 single point with band energies (8 atoms, 3×3×3 k-mesh, bands at 6 k-points): 50 s on 16 vCPUs (AMD EPYC).", "Our DFT code, r²SCAN single point with band energies (8 atoms, 4×4×4 k-mesh, bands at 4 k-points): 12 s on 4 vCPUs (AMD EPYC).", "Our DFT code, r²SCAN DFPT Γ-point phonons, permittivity and Born charges with their ground state (8 atoms, 4×4×4 k-mesh, further k-points of its own for the field's response): 23 s on 16 vCPUs (AMD EPYC).", "pydefect, finite-size charge corrections, 42 runs: 2 s each on 4 vCPUs (Intel Xeon), summing to 84 s.", "Its runs, timed or not, include those on the perfect crystal, and any on an element, but not those behind its hull of competing phases."]}}